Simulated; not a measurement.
{"formula": "NbNi9Sb2", "space_group": "P4/mmm", "property": "magnetic ground state among collinear orders", "method": {"name": "r²SCAN", "program": "dft", "known_error": "On metals of V to Ni other than oxides and halides in our tests, it told rightly whether a magnet has a net moment or is an antiferromagnet in 82 of 96, made strong magnets' net moments 14% too large on average, and gave moments to 13 of 22 that have no magnetic order. Its competing phases and elements may have used any of our builds. Put on one zero, their energies agreed within 0.13 meV per atom in nine of ten, but about one magnetic run in fifty ended in another state."}, "notes": ["The moments are spins alone, and a site's is that within a sphere whose radius is about 0.4 of its atom's shortest bond.", "A label such as Ni2 counts that element's sites, in the structure's order.", "The values with spin–orbit coupling rest on a further run, with no atom moved and the spins started along c. All the others leave it out.", "Plain r²SCAN's moments in the antiferromagnetic metals that we tested were about right where the measured ones are large, but 1 to 2 μB too high where those are about 2 μB or less. Plain r²SCAN also gives moments, small or large, to many metals that have no magnetic order."], "caution": "Some of these results are doubtful; see the notes after them.", "values": {"magnetic_order": "antiferromagnetic", "kind_of_order_is_decided_in_this_method": false, "net_moment_μB_per_formula_unit": 0.0, "site_moments_μB": {"Ni2": [0.38, -0.38], "Ni3": [0.25, -0.25], "Ni4": [0.07, -0.07]}, "with_spin_orbit": {"sizes_of_spin_moments_μB": {"Ni": {"from": 0.0, "to": 0.36}}}, "without_it_on_the_same_k_points": {"sizes_of_spin_moments_μB": {"Ni": {"from": 0.0, "to": 0.37}}}, "list_of_orders": [{"order": "the ground state's order (spins opposed in all of the Ni3–Ni3 pairs at 7.29 Å)", "energy_meV_per_magnetic_atom": -2.0}, {"order": "parallel spins", "energy_meV_per_magnetic_atom": 0}, {"order": "no moments", "energy_meV_per_magnetic_atom": 6.1}]}, "structure": {"cell": {"a": 3.673, "c": 11.067}, "sites": [["Nb", "1a", 0, 0, 0], ["Ni", "1c", 0.5, 0.5, 0], ["Ni", "2e", 0, 0.5, 0.5], ["Ni", "2h", 0.5, 0.5, 0.3295], ["Ni", "4i", 0, 0.5, 0.1596], ["Sb", "2g", 0, 0, 0.3328]], "relaxed_in": "r²SCAN", "starting_structure": "a calculated one from the Alexandria database"}, "ground_state": {"method": "r²SCAN", "program": "dft", "energy_above_hull_meV_per_atom": 35}, "notes_on_the_results": {"notes": ["By their coarse meshes of k-points, the list's energies can be several meV off.", "The magnetic order is undecided, since the lowest states are too close to rank with confidence. One of them has a net moment of 1.5 μB per formula unit, and the values are for another. Spins are parallel out to 6.89 Å, and opposed in all of the Ni3–Ni3 pairs at 7.29 Å and in none of the Ni2–Ni2 pairs at 7.35 Å. The spins form (001) layers 1.9 to 7.3 Å apart, three up and three down. DFT often gives a metal weak moments that the real one lacks, so this one's may not be real.", "This is the lowest state found from 13 collinear starts. The list's distances and energies, per magnetic atom, are from rougher runs with fewer k-points, on the structure relaxed from parallel spins. With the full k-points, and relaxed only where that promised a gain, this state lies 1.2 meV per magnetic atom below parallel spins. Relaxing this order promised next to no gain, so its structure is the one to which the parallel start relaxed. The atoms that count as magnetic here are 4/9 of the Ni."]}}